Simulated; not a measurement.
{"formula": "RbPbCu2F8", "space_group": "I-4", "property": "magnetic ground state among collinear orders", "method": {"name": "r²SCAN", "program": "dft", "known_error": "On oxides and halides that come out as metals without a U in our tests, it told rightly whether a magnet has a net moment or is an antiferromagnet in 25 of 44, and gave moments to 32 of 38 that have no magnetic order. Its competing phases and elements may have used any of our builds. Put on one zero, their energies agreed within 0.13 meV per atom in nine of ten, but about one magnetic run in fifty ended in another state."}, "notes": ["The moments are spins alone, and a site's is that within a sphere whose radius is about 0.4 of its atom's shortest bond.", "A label such as Cu1 counts that element's sites, in the structure's order.", "The values with spin–orbit coupling rest on a further run, with no atom moved and the spins started along c. All the others leave it out.", "The polarisation is averaged over about 0.1 eV.", "Without a U, r²SCAN can turn an insulating oxide or halide with moments into a metal.", "r²SCAN can give a metal moments that are too large, or that the real one lacks, and can choose the wrong order."], "caution": "Some of these results are doubtful; see the notes after them.", "values": {"magnetic_order": "ferromagnetic", "kind_of_order_is_decided_in_this_method": false, "net_moment_μB_per_formula_unit": 1.0, "magnetisation_T": 0.068, "site_moments_μB": {"Cu1": 0.19, "Cu2": 0.64, "F2": 0.04}, "spin_polarisation_at_fermi_level_percent": 100, "whole_band_gap_of_the_insulating_spin_eV": 0.65, "with_spin_orbit": {"sizes_of_spin_moments_μB": {"Cu": {"from": 0.17, "to": 0.65}}, "net_spin_moment_μB_per_formula_unit": 1.0}, "without_it_on_the_same_k_points": {"sizes_of_spin_moments_μB": {"Cu": {"from": 0.17, "to": 0.66}}, "net_spin_moment_μB_per_formula_unit": 1.0}, "list_of_orders": [{"order": "parallel spins", "energy_meV_per_magnetic_atom": 0}, {"order": "spins opposed in none of the Cu2–Cu2 pairs at 5.92 Å and all at 6.46 Å", "energy_meV_per_magnetic_atom": 0.3}, {"order": "parallel spins with other moments on Cu", "energy_meV_per_magnetic_atom": 2.2}, {"order": "spins opposed in all of the Cu2–Cu2 pairs at 5.92 Å and half at 6.46 Å", "energy_meV_per_magnetic_atom": 49}]}, "structure": {"cell": {"a": 5.925, "c": 9.822}, "sites": [["Rb", "2a", 0, 0, 0], ["Pb", "2c", 0, 0.5, 0.25], ["Cu", "2b", 0, 0, 0.5], ["Cu", "2d", 0, 0.5, 0.75], ["F", "8g", 0.0087, 0.2991, 0.4864], ["F", "8g", 0.1563, 0.226, 0.7586]], "relaxed_in": "r²SCAN", "starting_structure": "a calculated one from the Alexandria database"}, "ground_state": {"method": "r²SCAN", "program": "dft", "energy_above_hull_meV_per_atom": 94}, "notes_on_the_results": {"notes": ["By their coarse meshes of k-points, the list's energies can be several meV off.", "The magnetic order is undecided, since the lowest states are too close to rank with confidence. One of them has a net moment of 0.5 μB per formula unit, and the values are for another.", "This is the lowest state found from eight collinear starts. The list's distances and energies, per magnetic atom, are from rougher runs with fewer k-points, on the structure relaxed from parallel spins. With the full k-points, and relaxed only where that promised a gain, the best other state lies 2.7 meV per magnetic atom higher. The list leaves out further states, from +51 up. The atoms that count as magnetic here are half of the Cu.", "It is a half-metal, with its gap in the minority spin."]}}